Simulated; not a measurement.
{"formula": "InN", "space_group": "P6_3mc", "property": "point defect", "of": {"defect": "interstitial In"}, "method": {"name": "HSE06 supercell at one k-point, with the atoms relaxed from where r²SCAN left them after a search in PBEsol, and corrected for its size, with r²SCAN's changes of energy in a larger supercell of 140 atoms", "program": "VASP 6.6.1, with our DFT code for the band gap and the permittivities, and pydefect 0.10.1 for the correction", "known_error": "This sort of defect wasn't checked systematically, but donors' levels deeper than 0.1 eV were 0.3 eV from measured ones on average, and anion vacancies' 0.5 eV; those tests had no larger supercell, no relaxation in the hybrid and no host whose gap r²SCAN closes."}, "notes": ["A shallow level's depth isn't the hybrid's own, since the model takes its mass and permittivity from the study in r²SCAN."], "caution": "Some of these results are doubtful; see the notes after them.", "values": {"host_band_gap_eV": 0.67, "stable_charges": [3, 2, 1, 0], "further_charges_may_be_stable": true, "transition_levels": [{"charges": "+3/+2", "above_valence_band_eV": 0.63, "below_conduction_band_eV": 0.04, "kind": "shallow donor"}, {"charges": "+2/+1", "above_valence_band_eV": 0.66, "below_conduction_band_eV": 0.02, "kind": "shallow donor"}, {"charges": "+1/0", "above_valence_band_eV": 0.67, "below_conduction_band_eV": 0.0, "kind": "shallow donor"}]}, "structure": {"cell": {"a": 3.548, "c": 5.722}, "sites": [["In", "2b", "1/3", "2/3", 0], ["N", "2b", "1/3", "2/3", 0.3794]], "relaxed_in": "r²SCAN", "starting_structure": "a measured one from the Crystallography Open Database"}, "ground_state": {"method": "r²SCAN", "program": "our DFT code", "energy_above_hull_meV_per_atom": 0, "magnetic_order": "none"}, "notes_on_the_results": {"notes": ["Charges from +3 to +1 were calculated, in a supercell of 72 atoms whose images lie 10.6 Å apart. There, at one mean-value k-point, away from Γ, VASP relaxed seven defect structures with PBEsol, and then, with r²SCAN, the best at each charge that the defect held. A relaxation stops, often at its first step in the second functional, once it is predicted to gain under 4 meV more in the first or 8 meV in the second, and that gain is counted. One that runs out of steps may have up to 50 meV left. The size correction (after Kumagai and Oba) uses a static permittivity of 13.3 to 15.8 by axis, from our DFT code's perturbation theory with r²SCAN. That functional gives this crystal a direct gap of only 0.07 eV, so the permittivity is a rough one, from a coarse k-mesh that avoids the points of high symmetry.", "VASP then relaxed the perfect cell and two of the defect's structures in HSE06, on the same lattice. The perfect cell's atoms moved by up to 0.01 Å, which gained 0.00 eV, and the defect's structures were given the same moves beforehand. The valence-band top is the perfect cell's highest level, moved by r²SCAN's step from its k-point to the true top, and the gap of 0.7 eV is HSE06's by our DFT code.", "With r²SCAN, VASP also relaxed the states that are stable or nearly so in a larger supercell, of 140 atoms whose images lie 13.6 Å apart, and corrected them likewise. That changed their energies by −0.26 eV at +3. HSE06 wasn't run in that cell, and its energies at those charges are given the same changes.", "As the Fermi level rises through the gap, the defect's charge goes from +3 to +2, then +1, then 0. (+3/+2) is shallow: no deeper state of its electron was found, and a hydrogen-like model with a calculated band mass of 0.062 free-electron masses binds it by roughly 0.038 eV. (+2/+1) is shallow: no deeper state of its electron was found, and a hydrogen-like model with a calculated band mass of 0.062 free-electron masses binds it by roughly 0.017 eV. (+1/0) is shallow: no supercell had that charge, and a hydrogen-like model with a calculated band mass of 0.062 free-electron masses binds it by under 0.01 eV. No negative state was found to be stable in the gap.", "Counting from the valence-band top, the study from r²SCAN's energies, in the same gap, has (+3/+2) shallow, about 0.038 eV from the conduction-band bottom by a hydrogen-like model; (+2/+1) shallow, about 0.017 eV from the conduction-band bottom by a hydrogen-like model; (+1/0) shallow, under 0.01 eV from the conduction-band bottom by a hydrogen-like model.", "At a charge of +3, it has 6 N at 2.19 to 2.63 Å and 3 In at 2.66 Å.", "In HSE06 some of the charge is in a band at a charge of +2, so that state is left out.", "The defect's own relaxation in HSE06 gained 0.05 eV at +3.", "No run was made at a charge of 0, so a deeper state there isn't ruled out. No run was made at a negative charge, since the search stops where PBEsol shows no level of the defect's own for more electrons, so such a state isn't ruled out.", "These further numbers aren't settled. A state at a charge of +2 isn't counted, since some of the charge is in a band. If it is counted, then by HSE06's own states, at +3 and +2, (+3/+2) lies 0.77 eV inside the conduction band. The energy of so spread an electron depends on the cell. At its one k-point, the perfect crystal's lowest empty level lies 1.37 eV above the conduction-band bottom, and the electron gains up to 0.12 eV by exchange with itself.", "With so narrow a gap in r²SCAN the bands are far from parabolic, so the band mass is rough, and so is a shallow level's depth. Only the nearest neighbours are listed, so longer bonds may be left out.", "The remaining notes are on the crystal's structure and ground state.", "In r²SCAN, a gap as narrow as this crystal's is often half the real one, or less."]}, "run_times": {"this_property": ["Our DFT code, r²SCAN single point, 2 runs (4 atoms): 3 s (196 k-points) and 9 s (4,332 k-points) on 4 vCPUs (AMD EPYC).", "Our DFT code, HSE06 single point with band energies, 2 runs (4 atoms, 320 k-points): 15 s (bands at 1 k-point) and 22 s (bands at 3 k-points) on 16 vCPUs (AMD EPYC).", "Our DFT code, r²SCAN single point with band energies (4 atoms, 320 k-points, bands at 4 k-points): 4 s on 4 vCPUs (AMD EPYC).", "Our DFT code, r²SCAN DFPT permittivity and Born charges with their ground state (4 atoms, 144 k-points): 38 s on 4 vCPUs (AMD EPYC).", "Our DFT code, r²SCAN DFPT Γ-point phonons with their ground state (4 atoms, 144 k-points): 2.7 min on 4 vCPUs (AMD EPYC).", "pydefect, finite-size charge corrections, 11 runs: 2 to 3 s each on 4 vCPUs (AMD EPYC), summing to 26 s.", "Its runs, timed or not, include those on the perfect crystal, and the semilocal search for the defect's structures."]}}